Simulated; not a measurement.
{"material": "amorphous Ge₂₈Si₁₅Se₃₄.₂Te₂₂.₈", "family": "chalcogenide glasses", "design": {"Ge": 28, "As": 0, "Sb": 0, "Si": 15, "Ga": 0, "chalcogens": {"Se": 60, "Te": 40}}, "nominal_atomic_percent": {"Ge": 28, "Si": 15, "Se": 34.2, "Te": 22.8}, "method": "A learned potential (a NEP fitted to r²SCAN-D3) cooled 16 melts of about 400 atoms from 1400 K at 0.5 K/ps in LAMMPS. The melts were cooled under 0.1 GPa, which was then released. The densities and neighbours are the potential's, at 300 K, over the 16 that stayed amorphous. The mean coordination counts an atom's neighbours, which lie within 1.18 times the sum of the covalent radii. The neighbours are counted in the same way. The rest are means over small cells, which the potential quenched faster. r²SCAN-D3 in the DFT code relaxed the atoms without spin, in a cell whose volume the potential had set, and HSE06 was run on the result. A gap lies between a cell's highest filled and lowest empty levels at Γ. The gap without tail states leaves about four orbitals per hundred atoms out of each band. The formation energy is from the elements' crystals, with no correction. The quench is many orders of magnitude faster than any real melt's, and the glass has no hydrogen or pores, so a deposited film may be denser or lighter. This composition may crystallise or unmix when it is really melted. In tests r²SCAN-D3 lowered the potential's resting cells by 20 to 75 meV/atom, so the potential's structures are approximate.", "check_against_measurements": {"summary": "This method's density was compared with 44 bulk chalcogenide glasses. It was 5% low on average and 12% low at worst, and a change between any two was off by 4.4% (root mean square). Between like glasses of one series it did no better than keeping the volume of an atom constant. The error follows the composition, for a reason that is unchecked. Ge–As–Se glasses with at most 25% Ge and at least 60% Se were 6 to 10% too light and GeS₂ 12%, while selenides with 33 to 40% Ge were within 2%, glasses with Ga within about 3%, and tellurides 0 to 5% too light. The number density is the same quantity over the known mean mass, so it has the same errors. No deposited film was compared, and nor was any gap, formation energy or coordination number.", "properties": {"density": {"bar": "met", "least_change_taken_as_resolved": "13%"}, "number density": {"bar": "met", "least_change_taken_as_resolved": "13%"}}}, "density_g_per_cm3": {"mean": 4.338, "standard_error": 0.013}, "atoms_per_nm3": {"mean": 32.394, "standard_error": 0.095}, "mean_coordination": {"mean": 2.877, "standard_error": 0.005}, "formation_energy_ev_per_atom": {"mean": -0.129, "standard_error": 0.003}, "r2scan_gap_ev": {"mean": 0.75, "standard_error": 0.033}, "r2scan_gap_without_tail_states_ev": {"mean": 1.439, "standard_error": 0.032}, "hse06_gap_ev": {"mean": 1.083, "standard_error": 0.041}, "hse06_gap_without_tail_states_ev": {"mean": 1.826, "standard_error": 0.035}, "each_glass_density_g_per_cm3": [4.327, 4.307, 4.355, 4.371, 4.333, 4.307, 4.273, 4.332, 4.235, 4.327, 4.356, 4.322, 4.415, 4.447, 4.334, 4.368], "neighbours": {"Ge": {"Ge": {"number": 0.914, "distance_angstrom": 2.559}, "Si": {"number": 0.088, "distance_angstrom": 2.432}, "Se": {"number": 1.103, "distance_angstrom": 2.503}, "Te": {"number": 1.469, "distance_angstrom": 2.729}}, "Si": {"Ge": {"number": 0.165, "distance_angstrom": 2.432}, "Si": {"number": 0.154, "distance_angstrom": 2.346}, "Se": {"number": 2.812, "distance_angstrom": 2.296}, "Te": {"number": 0.869, "distance_angstrom": 2.539}}, "Se": {"Ge": {"number": 0.903, "distance_angstrom": 2.503}, "Si": {"number": 1.233, "distance_angstrom": 2.296}, "Te": {"number": 0.001, "distance_angstrom": 2.861}}, "Te": {"Ge": {"number": 1.805, "distance_angstrom": 2.729}, "Si": {"number": 0.572, "distance_angstrom": 2.539}, "Se": {"number": 0.001, "distance_angstrom": 2.861}, "Te": {"number": 0.014, "distance_angstrom": 2.915}}}, "small_cells": {"asked": 6, "relaxed": 6, "with_hse06": 6, "whose_relaxation_ended_early": 0, "with_crystalline_order": 0}, "run_times": ["a learned potential's quench at 0.5 K/ps in LAMMPS, 4 melts to a run, 4 runs (399 to 400 atoms): 6,033 to 6,313 s each on 4 vCPUs (AMD EPYC).", "a learned potential's quench of 6 small cells in LAMMPS (79 atoms): 357 s on 4 vCPUs (AMD EPYC).", "r²SCAN-D3 relaxation, 6 runs (79 to 82 atoms): 88 to 315 s each on 16 vCPUs (AMD EPYC, Intel Xeon).", "r²SCAN-D3 single point, 6 runs (79 to 82 atoms): 8 to 20 s each on 16 vCPUs (AMD EPYC, Intel Xeon).", "HSE06 single point, 6 runs (79 to 82 atoms): 28 to 82 s each on 16 vCPUs (AMD EPYC, Intel Xeon)."]}